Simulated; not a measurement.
{"step": "Si2Cl6* → 2 SiCl3*", "face": "TaSi₂(10-12)", "about": "Part of a network of reactions for the thermal atomic layer deposition of TaSi2 on itself. The slab was cut from the crystal at rev-vdW-DF2's lattice (a = 4.800, c = 6.586 Å), and is 7.6 Å thick, with its lowest 52% of atoms held and Si outermost. In rev-vdW-DF2 it had the lowest surface energy of 24 endings of 6 low-index faces that aren't polar, each in its smallest cell, at chemical potentials midway between those of the film's equilibria with its two neighbouring solids. In rev-vdW-DF2's tests of this slab with Cl, CO and an adatom, a finer k-mesh than the energies' moved an energy of adsorption by up to 0.009 eV (0.6%), a wider cell (where the site was the same) by 0.01 eV (0.7%), and more held layers by 0.06 eV (3.8%), where the percentages are of those energies' mean size.", "method": "Plane-wave PAW DFT in our DFT code. rev-vdW-DF2 made the structures and vibrations, from starts that learned potentials proposed, and r²SCAN+rVV10, optB88-vdW and RPBE are single points on those structures. optB88-vdW is close kin to rev-vdW-DF2, so their agreement shows little, and RPBE has no dispersion, so it binds large fragments too weakly. A star marks what is adsorbed. Each fragment is alone in its cell on a clean face, where a film that grows is crowded and rough. Energies are electronic, with no zero-point energy unless they say so. The slab is Ta27Si60, with its lowest 45 atoms held, in a cell of 1.53 nm² by 27.5 Å, with a dipole correction. Its k-mesh is 2×2 shifted for structures and 3×3 shifted for energies, which are extrapolated from a Gaussian smearing of 0.2 eV. Each energy had a search for lower electronic states. rev-vdW-DF2's also tested for a magnet, and the other methods have spin only where it found one. Wavenumbers are with the slab held still, so by the reduced mass the stretch of a bond to one of its atoms is too low, by up to about half where that atom is much the lighter. Reactants and products are each at their lowest found, and apart, from runs that aren't among those timed here. For a metal complex that any cycle doses, a whole silane, H2, O2, O3 and N2O, that is only among the forms in which it lands from the gas. Free molecules and solids were relaxed in rev-vdW-DF2 too, in cells and meshes of their own, and each method has one cutoff for them and the slab. Atoms count as bonded within 1.22 times the sum of their covalent radii plus 0.1 Å, and hollows of different stacking aren't told apart.", "search": "The learned potential PET-MAD began 36 scans and 80 guesses with the bonds half made, and refined the lowest. Another learned potential climbed from 32 copies of the lowest tops. DFT tried 2 of the lowest paths, and a lower one may exist. Moves between sites and conformers are taken to be faster than the step. One calculator jumped between all these structures, which is the likely cause of any warning on its trajectory's energy.", "known_errors": ["Against 15 barriers of small molecules on Ru, Rh, Ir and NiAl, derived from measurements (three are those of functionals that match molecular beams, one of them RPBE), the mean absolute error was 0.41 eV (46% of the mean size) in rev-vdW-DF2, 0.50 (55%) in r²SCAN+rVV10, 0.35 (39%) in optB88-vdW and 0.16 (18%) in RPBE. On average rev-vdW-DF2 put the 7 from the gas 0.56 eV (77%) too low, the 5 splittings on the surface 0.29 eV (31%) too low and the 3 recombinations 0.28 eV (22%) too high. In rev-vdW-DF2, 29 differences between them of over 0.2 eV (0.87 on average) were 58% off, and 86% had the right sign. So rev-vdW-DF2 missed our pass mark (0.2 eV and 25%, with differences under 50% off and 85% right in sign). RPBE met it. Trends between faces are barely tested. No measured case had a halogen, a precursor or a large ligand, or was on Mo or a silicide.", "A random 162 steps were searched again on PET-MAD alone, about three times as hard and from another seed. In rev-vdW-DF2 its top was over 0.1 eV lower (about 14% of a typical barrier) in 24, and that much higher in 11. Only 10 of the lower ones were converged saddles that lead to the products, and those were at most 0.5 eV lower.", "As a test of the program alone, VASP made r²SCAN+rVV10 single points on the same structures for 1099 steps of smaller fragments without spin. Its barriers differed from our DFT code's by a mean 0.004 eV (0.6% of their mean size), and by at most 0.03."], "outcome": "The top is a saddle that was converged on DFT's forces, with a negative curvature along its mode. DFT relaxations from its two sides gave the structures before and after it. Those could stop at 0.05 eV/Å, so either may be a shelf and no true minimum. It's the highest point of a path of several stages, not all of which DFT followed.", "top_above_the_reactants_eV": {"rev-vdW-DF2": 0.61, "r²SCAN+rVV10": 0.92, "optB88-vdW": 0.66, "RPBE": 1.25, "range": "0.64 eV, 74% of their mean size (0.31 eV without RPBE)"}, "top_above_the_free_molecule_eV": {"rev-vdW-DF2": 0.09, "r²SCAN+rVV10": 0.37, "optB88-vdW": -0.01, "RPBE": 1.67, "range": "1.68 eV, 314% of their mean size (0.38 eV without RPBE)", "signs": "too near zero to tell"}, "reaction_energy_eV": {"rev-vdW-DF2": -1.31, "r²SCAN+rVV10": -1.26, "optB88-vdW": -1.2, "RPBE": -0.76, "range": "0.55 eV, 49% of their mean size (0.11 eV without RPBE)", "signs": "agree"}, "rates": {"about": "By transition-state theory, at kT/h over the highest in free energy of the top and the two sides, with no tunnelling, diffusion or count of equivalent paths. Where two fragments meet, a constant is per site, and is to be multiplied by both coverages. The adsorbate's atoms vibrate harmonically on a rigid slab, with imaginary modes and those under 50 cm⁻¹ raised to that, which understates the entropy of what is loosely bound.", "°C": [200, 300, 400], "forward": {"rev-vdW-DF2_zero_point_change_to_the_top_eV": -0.05, "rev-vdW-DF2_prefactor_over_the_top_at_300_°C_per_s": "2.1e+12", "log10_rate_constant_per_s": {"rev-vdW-DF2": [6.3, 7.4, 8.2], "r²SCAN+rVV10": [3.0, 4.7, 5.9], "optB88-vdW": [5.7, 6.9, 7.8], "RPBE": [-0.5, 1.8, 3.4], "range": [6.8, 5.6, 4.8], "range_without_RPBE": [3.3, 2.7, 2.3]}}, "backward": {"rev-vdW-DF2_zero_point_change_to_the_top_eV": -0.02, "rev-vdW-DF2_prefactor_over_the_top_at_300_°C_per_s": "2.5e+12", "log10_rate_constant_per_s": {"rev-vdW-DF2": [-7.9, -4.3, -1.8], "r²SCAN+rVV10": [-10.6, -6.6, -3.8], "optB88-vdW": [-7.3, -3.8, -1.4], "RPBE": [-8.8, -5.1, -2.4], "range": [3.3, 2.8, 2.4], "range_without_RPBE": [3.3, 2.8, 2.4]}}, "from_the_gas": {"about": "Of an ideal gas that is trapped at every collision, and then either leaves or takes this step, on 15 sites a nm².", "collisions_per_site_and_s_at_10_Pa": [4900.0, 4500.0, 4100.0], "log10_chance_per_collision": {"rev-vdW-DF2": [-5.8, -5.5, -5.2], "r²SCAN+rVV10": [-8.9, -8.0, -7.4], "optB88-vdW": [-4.8, -4.7, -4.5], "RPBE": [-22.7, -19.4, -17.1], "range": [17.9, 14.7, 12.6], "range_without_RPBE": [4.1, 3.3, 2.9]}}}, "in_rev-vdW-DF2": {"apart": {"Si2Cl6*": "no bond to the slab", "SiCl3*": "Si to 1 Ta"}, "along_the_path": {"before": {"eV_against_the_top_on_the_structures_mesh": -0.1, "parting_Si2–Si5_Å": 2.42, "bonded": "Si to 1 Si; Cl to 1 Ta"}, "top": {"eV_against_the_top_on_the_structures_mesh": 0.0, "parting_Si2–Si5_Å": 2.71, "bonded": "Si to 1 Si; Cl to 1 Si; Cl to 1 Ta"}, "after": {"eV_against_the_top_on_the_structures_mesh": -0.15, "parting_Si2–Si5_Å": 3.4, "bonded": "Si to 1 Si; Cl to 1 Si; Cl to 1 Ta"}}, "at_the_top": {"bonds_to_the_slab_Å": {"Si2–Si(s)": [2.4], "Cl6–Si(s)": [2.64], "Cl8–Ta(s)": [2.65]}, "own_bonds_Å": {"Cl1–Si2": 2.09, "Si2–Cl3": 2.1, "Si2–Cl4": 2.16, "Si2–Si5": 2.71, "Si5–Cl6": 2.22, "Si5–Cl7": 2.08, "Si5–Cl8": 2.27}, "bader_charge_e": -0.84, "bader_charges_e": {"Cl1": -0.72, "Si2": 1.86, "Cl3": -0.71, "Cl4": -0.74, "Si5": 1.54, "Cl6": -0.68, "Cl7": -0.71, "Cl8": -0.69}, "work_function_eV": {"clean": 4.94, "with_it": 5.53}, "d_band_centre_of_the_bonded_atoms_when_clean_eV": 0.62, "largest_move_of_a_slab_atom_Å": 0.27, "wavenumbers_cm-1": "68i 22 31 42 48 64 74 82 95 97 112 133 158 174 190 195 219 263 321 338 387 464 503 525", "structure_Å": "Cl1 0.00 0.00 3.17; Si2 0.52 1.85 2.35; Cl3 0.85 3.46 3.66; Cl4 2.62 1.41 2.03; Si5 -2.00 2.62 2.98; Cl6 -4.02 1.92 2.36; Cl7 -2.47 3.22 4.93; Cl8 -2.11 4.62 1.91; Si(s) -0.16 2.35 0.11; Si(s) -4.31 2.93 -0.06; Ta(s) -1.99 4.14 -0.69"}}, "notes": ["Si2Cl6* is taken as it lands from the gas, with no full bond from its Si to the slab. A form with one may be much lower, and may be the one in which it lands on another face.", "In RPBE the reactant lies above the free molecule at this structure, so that method's rates here mean little."], "run_times": ["a search for a fragment's poses with the learned potential PET-MAD (95 atoms): 950 s on 16 vCPUs (AMD EPYC).", "a search for a step's saddles with the learned potential PET-MAD (95 atoms): 3,819 s on 16 vCPUs (AMD EPYC).", "rev-vdW-DF2 search for a saddle and its ends in our DFT code, with the learned potential PET-MAD choosing the steps (95 atoms): 1,856 s on 16 vCPUs (AMD EPYC).", "rev-vdW-DF2 relaxation of a slab in our DFT code (87 atoms): 36 s on 16 vCPUs (AMD EPYC).", "rev-vdW-DF2 single point on a slab in our DFT code, with a search for lower electronic states, 3 runs (87 to 95 atoms): 43 to 578 s each on 16 vCPUs (AMD EPYC).", "r²SCAN+rVV10 single point on a slab in our DFT code, with a search for lower electronic states, 2 runs (87 to 95 atoms): 303 to 309 s each on 16 vCPUs (AMD EPYC).", "optB88-vdW single point on a slab in our DFT code, with a search for lower electronic states, 2 runs (87 to 95 atoms): 106 to 108 s each on 16 vCPUs (AMD EPYC).", "RPBE single point on a slab in our DFT code, with a search for lower electronic states, 2 runs (87 to 95 atoms): 67 to 107 s each on 16 vCPUs (AMD EPYC).", "searches for saddles and their ends with a learned potential, and not DFT (95 atoms): 34 s on one shared H100.", "rev-vdW-DF2 force constants of an adsorbate by finite differences in our DFT code, 2 runs (95 atoms): 702 to 751 s each on 16 vCPUs (AMD EPYC)."]}